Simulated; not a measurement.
{"formula": "CaIr2Zn3", "space_group": "Cmcm", "property": "optical response and colour of a metal", "method": {"name": "r²SCAN", "program": "dft", "known_error": "In our tests on 21 metals, its reflectance near 633 nm missed the measured one by 4 percentage points in the median, but by 19 to 28 in copper, TiN and AuAl₂, and in an earlier test by 38 in VN."}, "notes": ["The spectrum is that of independent particles, without local fields or spin–orbit coupling. The free electrons' damping isn't calculated, but taken as 0.1 eV. The transitions between bands are smeared by 0.1 eV, and their lifetimes, which would smooth peaks and dips, are left out.", "A reflectance is a flat surface's at normal incidence, and the colour is that of its mirror reflection in daylight. They and ε are means over polarisations. The film is free-standing and has that mean ε, and the sunlight is AM1.5G. The sphere is far smaller than the wavelength, and a value for a range is a mean over photon energy.", "The lowest plasmon is taken as the first energy at which ε₁ rises through zero with an ε₂ under 2, or under 5 if that zero is sharp. The strongest peak of energy loss can lie far higher. Over 8 eV ε₁ often grazes zero, so the plasmon can be many eV wide, and another zero could have counted. Its energy hasn't been tested against measurement."], "values": {"unscreened_plasma_energy_of_free_electrons_eV": 4.04, "least_unscreened_plasma_energy_over_polarisations_eV": 2.86, "polarisation_of_plasmon_and_onset": "along b", "lowest_plasmon_eV": 13.48, "interband_onset_eV": null, "reflectance_percent": {"450 nm": 43, "550 nm": 49, "633 nm": 53, "650 nm": 54}, "permittivity_at_633_nm": {"ε1": -0.74, "ε2": 12}, "interband_ε2": {"0.5 eV": 78, "0.75 eV": 37, "1 eV": 20, "1.25 eV": 14, "1.5 eV": 13, "2 eV": 12, "3 eV": 7.4, "5 eV": 8.0}, "plasmonic_quality_−ε1/ε2_at_633_nm": 0.06, "colour_CIELAB": {"L*": 76, "a*": 1, "b*": 6, "C*": 6}, "sunlight_absorbed_by_an_opaque_piece_percent": 43, "daylight_through_a_10_nm_film_percent": 36, "width_of_hyperbolic_range_eV": 0.0, "absorption_of_a_small_sphere_in_water_um2_per_um3": {"400 to 700 nm": 25, "700 to 1350 nm": 7.1}, "mean_interband_ε2_from_800_to_2500_nm": 28}, "structure": {"cell": {"a": 9.252, "b": 8.12, "c": 5.663}, "sites": [["Ca", "4c", 0, 0.1433, 0.25], ["Ir", "8e", 0.2748, 0, 0], ["Zn", "4c", 0, 0.524, 0.25], ["Zn", "8g", 0.1955, 0.7624, 0.25]], "relaxed_in": "r²SCAN", "starting_structure": "a calculated one from the Open Quantum Materials Database"}, "ground_state": {"method": "r²SCAN", "program": "dft", "energy_above_hull_meV_per_atom": 44, "magnetic_order": "none"}, "notes_on_the_results": {"notes": ["The free electrons' plasma energy is 4.04 eV (2.9 along a, 5.1 along b and 3.8 along c). The plasmon is given for light polarised along b, where the crystal conducts best. That polarisation's ε₁ first rises through zero at 3.27 eV, but with an ε₂ of 5.7 that is too damped to count as a plasmon. The lowest zero that is sharp, or has little loss, is the plasmon at 13.48 eV.", "Up to 8 eV, the mean ε₂ of the transitions between bands has a local peak of 8.3 at 4.9 eV. For light polarised along b, the ε₂ of the transitions between bands is already over 1 at 0.3 eV, the lowest energy that is looked at, so no onset is given. A clear window, in which it stays under 1 just above the plasmon, is looked for only where the plasmon lies under 5 eV.", "At 633 nm, by axis, ε is 9.1 + 18i along a, −9.7 + 9.7i along b and −1.6 + 8.3i along c. Depending on the polarisation, it reflects 47% along a, 68% along b and 44% along c, a contrast of 24 points.", "The absorption of a small sphere of it in water has no strong, clear peak between 0.5 and 5 eV, but rises to 53 μm² per μm³ by 5 eV. The sphere's plasmon needs ε₁ near −3.5 and a small ε₂.", "From 1.09 eV to 3.41 eV, ε₁ is negative for one polarisation and positive for another, and that is the widest of several such stretches. But to count as hyperbolic it has to be larger in size than ε₂ in both, and no such range is 0.05 eV wide. Within that stretch it comes nearest at 1.40 eV, where ε is 8.9 + 13i along a, −20 + 15i along b and −8.0 + 14i along c.", "The remaining notes are on the crystal's structure and ground state.", "The crystal lies 44 meV per atom above another structure of this formula, one built by analogy with a form of CaNi₂Zn₃, in space group P6/mmm."]}, "run_times": {"this_property": ["r²SCAN single point with independent-particle optics (12 atoms, 288 k-points, 144-point k-mesh for the optics, 175 bands, k·p interpolation between the k-points): 2.1 min on 4 vCPUs (AMD EPYC)."]}}